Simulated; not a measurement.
{"formula": "C8H18Cl6N10P6", "space_group": "P-1", "property": "refractive index and optical absorption", "method": {"name": "r²SCAN+rVV10 by independent particles, moved to HSE06's gap, without excitons, local fields, phonons or spin–orbit coupling", "program": "dft", "known_error": "In our tests on three crystals of molecules or rare-gas atoms the refractive index was 6 to 9% too high, partly because their relaxed cells are denser than the measured ones."}, "notes": ["The onsets rest on HSE06's gap, which is too narrow in such crystals, and leave out excitons, which lower a real edge and so take back much of that error, or reverse it. In our two tests, that gap lay 0.3 and 0.4 eV above the measured edge of absorption.", "Coordinates of k are in the reciprocal axes of the conventional cell.", "The remaining notes are on the crystal's structure and ground state.", "In a crystal of molecules, the gap in r²SCAN+rVV10 was typically 35 to 45% narrower than by G₀W₀ in our tests."], "values": {"refractive_index_at_long_wavelengths": 1.73, "electronic_permittivity": 3.0, "refractive_index_at_589_nm": 1.75, "refractive_index_at_589_nm_by_polarisation": {"at 26° from b": 1.74, "at 53° from c": 1.76, "at 43° from a": 1.76}, "birefringence_at_long_wavelengths": 0.016, "birefringence_at_589_nm": 0.018, "abbe_number": 50, "onset_of_direct_absorption_at_1_per_μm_eV": 5.09, "onset_above_band_gap_eV": 0.06, "onset_of_direct_absorption_at_10_per_μm_eV": 6.6, "direct_absorption_at_589_nm_per_μm": 0, "efficiency_of_an_ideal_solar_cell_0.5_μm_thick_by_direct_absorption_percent": 0.0}, "structure": {"cell": {"a": 8.517, "b": 8.727, "c": 9.393, "alpha": 114.57, "beta": 94.56, "gamma": 114.29}, "sites": [["C", "2i", 0.0864, 0.0405, 0.3396], ["C", "2i", 0.1532, 0.0666, 0.1996], ["C", "2i", 0.2107, 0.3805, 0.5606], ["C", "2i", 0.3592, 0.1804, 0.254], ["H", "2i", 0.045, 0.967, 0.6636], ["H", "2i", 0.0712, 0.9055, 0.3296], ["H", "2i", 0.0713, 0.3484, 0.5538], ["H", "2i", 0.1018, 0.1456, 0.1639], ["H", "2i", 0.1029, 0.9247, 0.0919], ["H", "2i", 0.2569, 0.4508, 0.4871], ["H", "2i", 0.2944, 0.4796, 0.688], ["H", "2i", 0.4111, 0.1573, 0.149], ["H", "2i", 0.4068, 0.3349, 0.3237], ["P", "2i", 0.3218, 0.5972, 0.1694], ["P", "2i", 0.3959, 0.183, 0.5415], ["P", "2i", 0.4697, 0.0142, 0.7134], ["N", "2i", 0.214, 0.1988, 0.5019], ["N", "2i", 0.3504, 0.0011, 0.5674], ["N", "2i", 0.3802, 0.7761, 0.1407], ["N", "2i", 0.442, 0.1287, 0.36], ["N", "2i", 0.4477, 0.6122, 0.3123], ["Cl", "2i", 0.0688, 0.5087, 0.1934], ["Cl", "2i", 0.2713, 0.3635, 0.9576], ["Cl", "2i", 0.3, 0.8877, 0.82]], "relaxed_in": "r²SCAN+rVV10", "starting_structure": "a measured one from the Crystallography Open Database"}, "ground_state": {"method": "r²SCAN+rVV10", "program": "dft", "energy_above_hull_meV_per_atom": 158, "magnetic_order": "none"}, "notes_on_the_results": {"notes": ["Every transition is moved up by 1.06 eV, which makes the least direct gap 5.09 eV, as in HSE06. The band gap in HSE06 is 5.03 eV, and without phonons nothing is absorbed between the two.", "The transition across r²SCAN+rVV10's least direct gap, at the zone-boundary point k = (0, 0, 0.5), is forbidden or nearly so: its Kane energy 2|p|²/m is under 0.01 eV. The first transition at that point whose mean Kane energy is 1 eV or more lies 1.68 eV higher.", "Some polarisation reaches 1 per μm at 5.09 eV, and each has done so by 5.57 eV. But they don't all reach it at once until 6.28 eV.", "Up to 12 eV, the mean ε₂, smoothed by 0.1 eV, has peaks of 0.28 at 5.2 eV, 1.2 at 6.7 eV and 4.4 at 10.8 eV."]}, "run_times": {"this_property": ["HSE06 single point with band energies (48 atoms, 12 k-points, bands at 8 k-points): 32 s on 16 vCPUs (AMD EPYC).", "r²SCAN+rVV10 single point with independent-particle optics (48 atoms, 36 k-points, 213 bands, k·p interpolation between the k-points): 43 s on 16 vCPUs (Intel Xeon).", "r²SCAN+rVV10 single point with independent-particle optics (48 atoms, 36 k-points, 1 k-point for the optics, 77 empty bands): 38 s on 16 vCPUs (Intel Xeon).", "Together these used 30 vCPU-minutes."]}}